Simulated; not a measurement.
{"formula": "C2H7N11", "space_group": "P-1", "property": "spin–orbit splittings at the band edges", "method": {"name": "r²SCAN with spin–orbit coupling", "program": "dft", "known_error": "In our tests on 11 semiconductors with no atom heavier than tellurium, r²SCAN's split-off energies were typically 5% under the measured ones (in Carrier and Wei, arXiv:cond-mat/0403409), while its gaps are usually too narrow, and its spin splittings have had only one test against measurement (Sakano et al., arXiv:1205.3005)."}, "notes": ["The bands, and so the gap, were made self-consistent with spin–orbit coupling, with no atom moved.", "The crystal has an inversion, which with time reversal keeps every level twofold, so no band's spins are split.", "Coordinates of k are in the reciprocal axes of the conventional cell.", "The remaining notes are on the crystal's structure and ground state.", "In a crystal of molecules, the gap in r²SCAN+rVV10 was typically 35 to 45% narrower than by G₀W₀ in our tests."], "values": {"r²SCAN_gap_without_the_coupling_eV": 3.74, "r²SCAN_gap_with_the_coupling_eV": 3.74, "valence_top_at": "zone-boundary point k = (0.5, 0.5, 0.5)", "conduction_bottom_at": "zone-boundary point k = (0.5, 0.5, 0)", "valence_spin_splitting_meV": 0, "valence_spin_splitting_coefficient_α_eV_Å": 0, "conduction_spin_splitting_meV": 0, "conduction_spin_splitting_coefficient_α_eV_Å": 0}, "structure": {"cell": {"a": 9.727, "b": 9.523, "c": 9.682, "alpha": 73.39, "beta": 74.93, "gamma": 63.59}, "sites": [["C", "2i", 0.0525, 0.2811, 0.4752], ["C", "2i", 0.1239, 0.8044, 0.7505], ["C", "2i", 0.1993, 0.7064, 0.1267], ["C", "2i", 0.4172, 0.1151, 0.1213], ["H", "2i", 0.0122, 0.9694, 0.3395], ["H", "2i", 0.0263, 0.6518, 0.8789], ["H", "2i", 0.0553, 0.5925, 0.2377], ["H", "2i", 0.113, 0.0867, 0.2288], ["H", "2i", 0.1321, 0.207, 0.9136], ["H", "2i", 0.1409, 0.1398, 0.771], ["H", "2i", 0.119, 0.9372, 0.0125], ["H", "2i", 0.2295, 0.5742, 0.8555], ["H", "2i", 0.2471, 0.935, 0.6295], ["H", "2i", 0.3214, 0.8365, 0.0139], ["H", "2i", 0.3158, 0.4784, 0.2316], ["H", "2i", 0.4308, 0.5856, 0.1345], ["H", "2i", 0.4504, 0.7412, 0.7722], ["H", "2i", 0.4668, 0.6787, 0.6249], ["N", "2i", 0.0104, 0.0745, 0.2765], ["N", "2i", 0.0621, 0.6942, 0.1687], ["N", "2i", 0.0734, 0.172, 0.8662], ["N", "2i", 0.0917, 0.389, 0.3715], ["N", "2i", 0.0952, 0.7177, 0.4713], ["N", "2i", 0.127, 0.6647, 0.8314], ["N", "2i", 0.1754, 0.1596, 0.5288], ["N", "2i", 0.2069, 0.5997, 0.517], ["N", "2i", 0.2119, 0.8389, 0.045], ["N", "2i", 0.2192, 0.2913, 0.0315], ["N", "2i", 0.2472, 0.3292, 0.3616], ["N", "2i", 0.2554, 0.8257, 0.6926], ["N", "2i", 0.2681, 0.1504, 0.125], ["N", "2i", 0.2973, 0.1942, 0.4541], ["N", "2i", 0.3202, 0.5017, 0.548], ["N", "2i", 0.3253, 0.5814, 0.1692], ["N", "2i", 0.3346, 0.3358, 0.9746], ["N", "2i", 0.3982, 0.7021, 0.7218], ["N", "2i", 0.4134, 0.8069, 0.37], ["N", "2i", 0.4627, 0.2259, 0.0299], ["N", "2i", 0.4583, 0.8937, 0.2881], ["N", "2i", 0.4799, 0.0202, 0.7991]], "relaxed_in": "r²SCAN+rVV10", "starting_structure": "a measured one from the Crystallography Open Database"}, "ground_state": {"method": "r²SCAN+rVV10", "program": "dft", "energy_above_hull_meV_per_atom": 270, "magnetic_order": "none"}, "notes_on_the_results": {"notes": ["Without the coupling, neither edge is a threefold level that lies clear of the other bands, so no split-off energy is given.", "The remaining notes are on the crystal's structure and ground state.", "Its volume ends 6% smaller than in the measured structure from which it began. The calculation leaves out thermal and zero-point expansion."]}, "run_times": {"this_property": ["r²SCAN single point, 2 runs (80 atoms): 12 s (18 k-points) and 15 s (4×4×4 k-mesh) on 16 vCPUs.", "r²SCAN single point with band energies, 2 runs (80 atoms, 18 k-points): 28 s (bands at 45 k-points) and 55 s (bands at 68 k-points) on 16 vCPUs (Intel Xeon).", "r²SCAN+SOC single point with band energies (80 atoms, 18 k-points, with a search for the band edges over many further k-points): 25 s on 16 vCPUs (AMD EPYC).", "Together these used 36 vCPU-minutes."]}}